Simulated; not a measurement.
{"material": "amorphous Ta₄₇Lu₂₇Hf₂₆ oxide", "nominal_atomic_percent": {"Hf": 8.39, "Lu": 8.71, "O": 67.74, "Ta": 15.16}, "how_its_cells_were_made": "The learned potential PET-MAD-S 1.6 cooled 6 melts of about 100 atoms (starting temperature 4400 to 4500 K) at 98 to 99 K/ps, with its pressure corrected to DFT's, to 45% of their starting temperature, and then to 300 K in a few ps. VASP, in r²SCAN+rVV10 without spin, then relaxed each glass's atoms and volume at 0 K. Springs kept the hot anions from pairing. So fast a quench leaves more disorder than a real glass has, and the composition may really crystallise or unmix.", "cell": "Number 6 of 6. One cell's values scatter about the glass's.", "atoms_in_the_cell": {"Hf": 8, "Lu": 9, "O": 67, "Ta": 15}, "structure": {"method": "A learned potential's quench, last relaxed in r²SCAN+rVV10 by our DFT code.", "cubic_cell_side_angstrom": 11.059, "positions_angstrom": {"Hf": [[9.47, 8.47, 5.2], [5.75, 6.84, 9.64], [3.19, 1.8, 6.29], [9.77, 3.58, 1.21], [4.53, 9.44, 10.89], [3.76, 9.37, 7.36], [6.68, 9.44, 2.84], [1.09, 2.14, 3.47]], "Lu": [[6.24, 0.53, 6.17], [7.47, 0.99, 1.04], [6.98, 2.89, 3.97], [10.79, 7.16, 1.97], [4.33, 0.82, 3.2], [0.48, 2.28, 8.19], [0.64, 10.01, 7.29], [2.03, 3.02, 0.28], [5.91, 5.0, 6.61]], "O": [[2.22, 9.62, 8.49], [10.43, 0.26, 8.58], [2.61, 1.38, 4.46], [9.76, 8.64, 9.21], [10.66, 8.03, 6.77], [1.0, 8.78, 2.96], [0.77, 1.58, 10.33], [6.73, 4.53, 2.44], [6.48, 8.53, 10.83], [9.75, 2.88, 7.34], [10.84, 4.32, 10.74], [6.02, 5.28, 11.04], [9.09, 8.23, 1.1], [7.53, 8.9, 4.66], [8.65, 2.21, 2.52], [6.87, 7.42, 2.53], [10.87, 4.97, 5.74], [6.58, 2.5, 10.73], [6.65, 6.24, 4.94], [6.01, 6.94, 7.49], [4.92, 5.09, 8.71], [9.22, 5.43, 1.81], [1.61, 6.22, 2.18], [2.19, 6.15, 8.45], [7.9, 1.12, 4.9], [0.38, 7.11, 10.96], [2.74, 9.73, 0.61], [4.11, 2.69, 8.05], [1.9, 3.53, 6.8], [4.15, 2.93, 10.85], [5.07, 2.04, 5.04], [0.07, 0.42, 2.83], [4.04, 4.5, 1.96], [1.8, 6.84, 4.87], [3.85, 7.44, 2.99], [4.15, 0.2, 6.9], [10.65, 5.84, 8.5], [10.48, 2.16, 4.59], [3.02, 10.09, 3.26], [9.45, 7.09, 3.78], [6.55, 1.41, 8.13], [1.89, 4.0, 4.02], [0.48, 3.23, 1.89], [5.83, 2.12, 2.18], [5.62, 10.44, 1.4], [2.33, 1.21, 1.86], [7.88, 7.01, 9.44], [0.13, 10.23, 0.51], [8.4, 5.52, 7.23], [9.31, 1.89, 0.07], [4.37, 8.17, 5.52], [2.21, 9.36, 5.85], [8.61, 4.43, 4.28], [8.26, 10.65, 2.6], [4.22, 7.34, 0.23], [10.04, 10.36, 5.09], [5.64, 10.5, 4.15], [2.48, 5.26, 11.03], [3.67, 5.08, 6.29], [8.22, 8.0, 6.73], [6.04, 9.59, 6.99], [1.81, 3.7, 9.24], [4.72, 0.18, 9.9], [7.22, 3.45, 6.11], [1.51, 0.94, 6.97], [8.44, 10.59, 10.67], [4.61, 8.48, 9.05]], "Ta": [[7.83, 5.96, 3.2], [2.74, 8.43, 4.25], [3.17, 4.59, 8.15], [0.88, 5.69, 9.96], [9.08, 4.13, 6.2], [9.39, 7.14, 8.06], [10.34, 0.41, 10.43], [1.55, 10.37, 1.89], [5.3, 1.84, 9.37], [9.43, 0.71, 3.89], [3.32, 6.23, 1.55], [8.37, 8.67, 10.59], [1.65, 5.06, 5.45], [6.3, 8.05, 5.97], [5.54, 3.77, 0.93]]}}, "density": {"method": "The volume that VASP's r²SCAN+rVV10 gave after the learned potential's quench.", "known_error": "It was 4% from the measured density (root mean square) in 45 oxide glasses and dense films.", "g_per_cm3": 8.34}, "thermal_conductivity": {"method": "Calculated by the harmonic theory of Allen and Feldman, in r²SCAN+rVV10 without spin, by our plane-wave PAW DFT code. That relaxed the cell's atoms again at its volume, to 0.003 eV/Å, and found its force constants by perturbation theory, at 500 eV and Γ. They were interpolated to 4×4×4 wavevectors, with the long-ranged forces of the Born charges. A mode's diffusivity sums its couplings to the others by the heat flux, and we gave that sum's delta function a Gaussian's standard deviation of 1.1 meV, which is four spacings of the lower half of the modes. The modes have Bose–Einstein statistics, and the structure is frozen at every temperature. Anharmonicity, the long free paths of sound waves, any electrons' heat and a film's interfaces are left out.", "known_error": "It usually reads low, and it failed its check on films. For about 55 bulk oxide glasses at room temperature, it gave a median 0.8 of the measured value, and 0.65 to 1.1 for eight in ten. About a quarter of those were measured as diffusivities, which we multiplied by our own heat capacities. For 19 oxide and nitride films the median was 0.8 too, but that range was 0.5 to 1.6, and it predicted the changes between one laboratory's films no better than assuming none. In–Zn and In–Ga–Zn oxides read 0.45 to 0.75, and no oxide of Hf or Zr could be checked. Other temperatures are nearly unchecked, and the cold values can be much lower still, as Si₃N₄'s was at 100 K.", "at_300_k_w_per_m_k": 0.676, "along_x_y_and_z_at_300_k_w_per_m_k": [0.669, 0.679, 0.68], "by_temperature_w_per_m_k": {"100 K": 0.355, "150 K": 0.474, "200 K": 0.562, "250 K": 0.628, "300 K": 0.676, "400 K": 0.737, "500 K": 0.772, "600 K": 0.793}}, "dielectric_response": {"method": "Perturbation theory in r²SCAN+rVV10 by our DFT code, on a shifted 2×2×2 mesh, with the ions' part from the harmonic modes at Γ. One soft mode can dominate that part in a cell.", "known_error": "These weren't themselves checked against measurements. In 356 oxide cells both constants were a median 2% above those of a method in VASP, whose static constant erred by about 25% against measured oxides. That one was 1.6 to 1.8 times too high for five of nine films with much La or Zr, and only 0.4 to 0.6 of the four highest measured constants, those of Nb₂O₅, SrTa₂O₆, LaLuO₃ and a bismuth borate.", "electronic_dielectric_constant": 4.11, "static_dielectric_constant": 17.3, "mean_born_charges_e": {"Hf": 5.05, "Lu": 3.82, "O": -2.43, "Ta": 5.88}}, "run_times": ["r²SCAN+rVV10 relaxation, perturbation theory with a field and Allen–Feldman sums in our DFT code (99 atoms): 821 s on 16 vCPUs (AMD EPYC)."]}